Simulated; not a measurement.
{"formula": "Co2As2O7", "space_group": "C2/m", "property": "refractive index and optical absorption", "method": {"name": "r²SCAN+U by independent particles, moved to HSE06's gap, without excitons, local fields, phonons or spin–orbit coupling", "program": "dft", "known_error": "We have no test on magnets, and in our tests on 54 other crystals with direct gaps over 1.2 eV, it missed the refractive index measured below the gap by 3% on average."}, "notes": ["In a magnet one shift for all transitions is crude, and those within an ion's own shell, which colour many such crystals, are missing.", "The onsets share the error of HSE06's gap. In our tests on 44 magnetic insulators of 3d metals, HSE06 missed the measured gap, mostly an edge of absorption, by 0.7 eV on average, and was usually too wide.", "The remaining notes are on the crystal's structure and ground state.", "A real form can lie above another if it is made at high pressure or temperature. DFT can also misrank two forms, as r²SCAN puts rutile above anatase, and hcp Co above bcc.", "In our tests on oxides, the gap in r²SCAN with a U missed measured ones by 0.5 eV on average, and was about as often too wide as too narrow.", "r²SCAN+U can choose the wrong magnetic order, or give one to a crystal that really has none."], "caution": "The crystal's structure or ground state is in some doubt; see the notes after the results.", "structure": {"cell": {"a": 6.603, "b": 8.509, "c": 4.791, "beta": 102.37}, "sites": [["Co", "4g", 0, 0.3079, 0], ["As", "4i", 0.235, 0, 0.4045], ["O", "2c", 0, 0, 0.5], ["O", "4i", 0.399, 0, 0.726], ["O", "8j", 0.2371, 0.1649, 0.2132]], "relaxed_in": "r²SCAN+U (U = 2.3 eV on Co)", "starting_structure": "a calculated one from the Materials Project"}, "values": {"refractive_index_at_long_wavelengths": 1.86, "electronic_permittivity": 3.45, "refractive_index_at_589_nm": 1.89, "refractive_index_at_589_nm_by_polarisation": {"at 31° from a": 1.88, "at 43° from c": 1.9, "along b": 1.9}, "birefringence_at_long_wavelengths": 0.02, "birefringence_at_589_nm": 0.022, "abbe_number": 35, "onset_of_direct_absorption_at_1_per_μm_eV": 4.28, "onset_above_band_gap_eV": 0.46, "onset_of_direct_absorption_at_10_per_μm_eV": 5.23, "direct_absorption_at_589_nm_per_μm": 0, "efficiency_of_an_ideal_solar_cell_0.5_μm_thick_by_direct_absorption_percent": 0.0}, "ground_state": {"method": "r²SCAN+U", "program": "dft", "energy_above_hull_meV_per_atom": 22, "magnetic_order": "antiferromagnetic"}, "notes_on_the_results": {"notes": ["Every transition is moved up by 0.90 eV, which makes the least direct gap 3.85 eV, as in HSE06. The band gap in HSE06 is 3.82 eV, and without phonons nothing is absorbed between the two.", "The transition across r²SCAN+U's least direct gap is weak: its Kane energy 2|p|²/m is 0.38 eV, as a mean over polarisations. That is summed over the 2 transitions within about 0.03 eV of the lowest. The first transition at that point whose mean Kane energy is 1 eV or more lies 1.13 eV higher.", "Direct absorption that is under 1 per μm, but can still matter in a thick piece, begins at the least direct gap of 3.85 eV.", "Some polarisation reaches 1 per μm at 3.93 eV, and at 4.44 eV all of them do, a spread of 0.52 eV. The first polarisation lies along b and the last nearly perpendicular to the ab plane, 90° apart.", "Up to 11 eV, the mean ε₂, smoothed, has peaks of 2.4 at 6.3 eV and 2.8 at 7.2 eV.", "The remaining notes are on the crystal's structure and ground state.", "Another structure of this formula, a measured one (COD 2104872) in space group P-1, lies 8 meV per atom below the crystal."]}, "run_times": {"this_property": ["HSE06 single point with band energies (22 atoms, 30 k-points, bands at 1 k-point, spin-polarised): 52 s on 16 vCPUs (AMD EPYC).", "r²SCAN+U single point with independent-particle optics, 2 runs (22 atoms, 144 k-points, spin-polarised): 36 s (1 k-point for the optics, 54 empty bands) and 17 min (80 empty bands) on 16 vCPUs (AMD EPYC).", "Together these used 4.9 vCPU-hours."]}}